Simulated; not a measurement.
{"formula": "Ba5Ru2O9(O2)", "space_group": "C2/c", "property": "surface energy and band edges", "of": {"face": "(0 0 1)", "termination": "half a plane of O, with Ba at 0.30 Å and O at 2.04 Å beneath it as cut"}, "method": {"name": "r²SCAN on a slab, with HSE06 for the band edges that are marked so", "program": "dft", "known_error": "Magnets with a gap are untested, and on ten faces of other crystals ionisation energies were on average 0.8 eV too low in r²SCAN and 0.4 eV off in HSE06, and up to 1.7 and 1.1 too low."}, "notes": ["The slab was started in the crystal's magnetic order, and no other was tried at the face.", "The band edges are the crystal's own, and leave out the face's states in the gap.", "The moments are sizes, for each element's outermost atoms, however deep those lie. Each is within a sphere whose radius is about 0.4 of its atom's shortest bond, so a change in that bond at the face changes the value by that alone.", "The cut leaves half of one plane on each side, and a face that ends in a whole plane can have very different values.", "The cut breaks 35.7 Ba–O (2.61 to 3.18 Å) bonds per nm², for the two new faces together.", "The slab's atoms weren't shaken in DFT, so any distortion that orders the orbitals at the face may have been missed. In our tests with a U on six faces whose ions have a choice of orbitals, shaking lowered two surface energies, by 12 and 23%.", "The slab is bare and stoichiometric. A learned potential (PET-OMat) chose its cut and starting positions, from which r²SCAN relaxed it, with its middle held. A reconstruction may have been missed.", "The remaining notes are on the crystal's structure and ground state.", "r²SCAN can choose the wrong magnetic order, or give one to a crystal that really has none."], "caution": "The crystal's structure or ground state is in some doubt; see the notes after the results.", "values": {"surface_energy_J_per_m2": 0.71, "ionisation_energy_eV": 3.0, "electron_affinity_eV": 1.54, "ionisation_energy_hse06_eV": 3.89, "electron_affinity_hse06_eV": 1.17, "gap_at_face_eV": 1.32, "filled_surface_states_above_valence_top_eV": 0.14, "tensile_surface_stress_averaged_over_directions_N_per_m": 1.6, "outer_atoms_move_out_from_slab_middle_A": {"O": -0.01}, "moment_within_spheres_of_topmost_atoms_μB": {"Ru": 1.42}, "their_moment_within_spheres_in_the_crystal_μB": {"Ru": 1.42}}, "structure": {"cell": {"a": 5.981, "b": 10.311, "c": 18.094, "beta": 91}, "sites": [["Ba", "4e", 0, 0.1645, 0.25], ["Ba", "8f", 0.001, 0.4995, 0.1387], ["Ba", "8f", 0.0061, 0.165, 0.4833], ["Ru", "8f", 0.0051, 0.1677, 0.6739], ["O", "4e", 0, 0.6837, 0.25], ["O", "8f", 0.0091, 0.011, 0.6206], ["O", "8f", 0.1073, 0.4637, 0.5001], ["O", "8f", 0.2209, 0.2435, 0.8872], ["O", "8f", 0.2214, 0.0955, 0.7526], ["O", "8f", 0.2413, 0.2445, 0.6219]], "relaxed_in": "r²SCAN", "starting_structure": "a calculated one from the Alexandria database", "slab": {"atoms": 144, "thickness_A": 36.2, "surface_cell": {"a": 5.96, "b": 10.35, "gamma": 89.7}}}, "ground_state": {"method": "r²SCAN", "program": "dft", "energy_above_hull_meV_per_atom": 0, "magnetic_order": "antiferromagnetic"}, "notes_on_the_results": {"notes": ["The remaining notes are on the crystal's structure and ground state.", "Without a U, the gap in r²SCAN of a compound with moments on an open d shell can be several times too narrow.", "The ground state leaves out spin–orbit coupling, which is strong on Ru, and can change or remove the moments, and with them the order and any gap."]}, "run_times": {"this_property": ["The learned potential PET-OMat, first guess at the structure, which DFT may not use (72 atoms): 15 s on 4 vCPUs (AMD EPYC).", "The learned potential PET-OMat, screening and relaxations of candidate slabs, 5 runs: from 9 s (at most 96 atoms) to 8.3 min (at most 200 atoms, 4 faces) on 16 vCPUs (AMD EPYC), summing to 20 min.", "r²SCAN relaxation in a fixed cell, 7 runs (spin-polarised, cell with vacuum): from 97 s (72 atoms, 3 k-points, 8 steps) to 4.7 min (216 atoms, 2 k-points, 6 steps) on 16 vCPUs (AMD EPYC), summing to 21 min.", "r²SCAN single point, 14 runs (spin-polarised): from 38 s (72 atoms, 20 k-points) to 6.0 min (216 atoms, 4 k-points, cell with vacuum) on 16 vCPUs (AMD EPYC), summing to 32 min.", "r²SCAN single point with band energies, 4 runs (spin-polarised): from 17 s (72 atoms, 6 k-points, bands at 1 k-point) to 14 min (144 atoms, 8 k-points, bands at 14 k-points, cell with vacuum) on 16 vCPUs (AMD EPYC), summing to 38 min.", "HSE06 single point with band energies (72 atoms, 6 k-points, bands at 3 k-points, spin-polarised): 2.2 min on 32 vCPUs (AMD EPYC).", "HSE06 single point, 3 runs (spin-polarised, cell with vacuum): from 5.2 min (72 atoms, 3 k-points) to 15 min (144 atoms, 2 k-points) on 16 vCPUs (AMD EPYC), summing to 26 min.", "Together these used 38 vCPU-hours.", "These runs were for 4 cuts of its faces together."]}}